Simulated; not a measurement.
{"formula": "CaH4I2O10·4H2O", "space_group": "C2/c", "property": "relaxed structure and formation energy", "method": {"name": "r²SCAN+rVV10", "program": "dft", "known_error": "On molecular and organic crystals with hydrogen in our tests, none with a Hubbard U, it put 14 formation energies 0.1 eV per atom below their measured enthalpies, and made volumes 5% too small, on average. Its competing phases and elements may have used any of our builds. Put on one zero, their energies agreed within 0.13 meV per atom in nine of ten, but about one magnetic run in fifty ended in another state."}, "notes": ["The values with spin–orbit coupling rest on a further run, with no atom moved. All the others leave it out.", "The hull is built from a list of measured and predicted phases of these elements, in the same method. Most of those were relaxed by a learned potential and then loosely by DFT, which in a few left the potential's cell as it was.", "The formation energy leaves out zero-point energy, which matters with so much hydrogen.", "A label such as H1 counts that element's sites, in the structure's order.", "The formation energy is relative to fcc Ca, H₂ molecules, solid I₂ and O₂ molecules.", "Our list of phases has no other structure of this formula, so none was compared.", "The gap in r²SCAN+rVV10 is typically 20 to 30% too narrow, by our tests."], "values": {"formation_energy_eV_per_atom": -1.003, "energy_above_hull_meV_per_atom": 39, "cohesive_energy_eV_per_atom": 3.52, "band_gap_eV": 3.12, "gap_is_direct": false, "least_direct_gap_eV": 3.13, "density_g_per_cm3": 3.32, "volume_Å3_per_atom": 9.14, "magnetic_order": "none", "formation_energy_with_spin_orbit_eV_per_atom": -0.997, "band_gap_with_spin_orbit_eV": 3.12, "least_direct_gap_with_spin_orbit_eV": 3.14, "dimensions_of_bonding": 1, "is_polar": false, "nearest_neighbours_Å": {"H–O": 0.97, "I–O": 1.78, "Ca–O": 2.37}, "neighbours": {"Ca": "8 O at 2.37 to 2.57 Å", "H1": "1 O at 0.98 Å, facing 1 O at 1.88 Å (O–H···O 152°)", "H2, H3, H5 and H6": "1 O at 0.99 to 1.01 Å, facing 1 O at 1.57 to 1.75 Å (O–H···O 167 to 177°)", "H4": "1 O at 0.97 Å, facing 1 O at 2.25 Å (O–H···O 126°)", "I": "6 O at 1.78 to 2.01 Å [IO₆ octahedron, uneven bonds, angles 76 to 103°]", "O1 and O2": "2 H at 0.97 to 0.99 Å (103 to 107° apart) and 1 Ca at 2.37 to 2.43 Å", "O3": "1 I at 1.78 Å and 1 Ca at 2.40 Å", "O4": "1 H at 0.99 Å, 1 I at 1.94 Å and 1 Ca at 2.57 Å", "O5": "1 H at 1.57 Å (bonded to another atom) and 1 I at 1.81 Å", "O6": "2 I at 1.96 and 2.01 Å (104° apart)", "O7": "1 H at 1.01 Å and 1 I at 1.92 Å"}, "lowest_mixture_of_other_formulas": [{"formula": "Ca(IO3)2·6H2O", "space_group": "Fdd2", "share_of_atoms": 0.931, "formation_energy_eV_per_atom": -1.115, "structure_is_from": "the Materials Project"}, {"formula": "O2", "space_group": "C2/m", "share_of_atoms": 0.069, "formation_energy_eV_per_atom": -0.068, "structure_is_from": "the Materials Project"}], "energy_above_that_mixture_meV_per_atom": 39}, "structure": {"cell": {"a": 19.822, "b": 5.484, "c": 11.259, "beta": 120.02}, "sites": [["Ca", "4e", 0, 0.0749, 0.25], ["H", "8f", 0.0325, 0.4163, 0.6547], ["H", "8f", 0.0372, 0.2552, 0.0379], ["H", "8f", 0.0803, 0.2004, 0.6485], ["H", "8f", 0.1194, 0.2665, 0.1721], ["H", "8f", 0.1686, 0.1803, 0.9827], ["H", "8f", 0.2415, 0.0944, 0.8096], ["I", "8f", 0.1784, 0.2636, 0.5218], ["O", "8f", 0.0291, 0.2404, 0.6383], ["O", "8f", 0.064, 0.2687, 0.1386], ["O", "8f", 0.0833, 0.3807, 0.4087], ["O", "8f", 0.1423, 0.0398, 0.9215], ["O", "8f", 0.17, 0.1481, 0.6641], ["O", "8f", 0.2134, 0.3502, 0.3878], ["O", "8f", 0.2096, 0.4158, 0.0972]], "relaxed_in": "r²SCAN+rVV10", "before_relaxation": {"source": "a measured one from the Crystallography Open Database", "space_group": "C2/c", "cell": {"a": 19.866, "b": 5.642, "c": 11.494, "beta": 120.62}, "sites": [["Ca", "4e", 0, 0.084, 0.25], ["H", "8f", 0.014, 0.3516, 0.6348], ["H", "8f", 0.0508, 0.2568, 0.0679], ["H", "8f", 0.071, 0.2227, 0.6562], ["H", "8f", 0.1118, 0.2764, 0.188], ["H", "8f", 0.1631, 0.125, 0.9688], ["H", "8f", 0.25, 0.096, 0.8398], ["I", "8f", 0.1787, 0.2773, 0.5195], ["O", "8f", 0.0256, 0.2344, 0.6426], ["O", "8f", 0.0664, 0.2549, 0.1426], ["O", "8f", 0.084, 0.3887, 0.4063], ["O", "8f", 0.1397, 0.0195, 0.9297], ["O", "8f", 0.1719, 0.1855, 0.6641], ["O", "8f", 0.2129, 0.3437, 0.3867], ["O", "8f", 0.2129, 0.4106, 0.0889]]}}, "measured": ["The calculation began from the structure of COD 7222178 (Haeuseler and Botova, Zeitschrift für Naturforschung B 57, 1337, 2002)."], "notes_on_the_results": {"notes": ["DFT reaches this structure both by itself and after a learned potential has taken the relaxation's first steps. No distortion of lower symmetry was looked for, except any that an order of spins or orbitals brings, so the crystal may be unstable against one.", "Through its 8 O, Ca shares edges with 2 I. Through its 6 O, I shares edges with 1 Ca and 1 I.", "The strongest bonds, judged by their lengths, form chains, and the shortest contact between those is H–O at 1.57 Å. Between atoms other than H it is O–O at 2.57 Å.", "The relaxed crystal is itself among the listed phases, one from the Materials Project, and the Materials Project or the COD lists a sample in its space group.", "No moments survive from a start with parallel spins.", "The band gap is indirect, from the zone-boundary point k = (0, 0, 0.5) to Γ. The least direct gap lies at Γ. Here k is in the reciprocal axes of the conventional cell."]}, "run_times": {"relaxation_and_ground_state": ["The learned potential PET-MAD, first guess at the structure, which DFT may not use (58 atoms): 45 s on 4 vCPUs (AMD EPYC).", "r²SCAN+rVV10 single point, 3 runs (58 atoms): from 9 s (16 k-points) to 18 s (24 k-points, spin-polarised) on 16 vCPUs (AMD EPYC), summing to 44 s.", "r²SCAN+rVV10 relaxation, 4 runs (58 atoms): from 12 s (16 k-points, 3 steps) to 29 s (24 k-points, 12 steps) on 16 vCPUs (AMD EPYC), summing to 95 s.", "r²SCAN+rVV10 single point with band energies, 3 runs (58 atoms, 24 k-points): from 12 s (bands at 11 k-points) to 26 s (bands at 61 k-points) on 16 vCPUs (AMD EPYC), summing to 54 s.", "r²SCAN+rVV10+SOC single point with band energies (58 atoms, 16 k-points, bands at 11 k-points): 31 s on 16 vCPUs (AMD EPYC).", "Together these used 63 vCPU-minutes."]}}